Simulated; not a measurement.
{"formula": "Ti5Ge3", "space_group": "I4/mcm", "property": "magnetic moments under pressure", "method": {"name": "r²SCAN, from cells of slightly less and more volume with the shape and atoms relaxed, at 0 K", "program": "dft", "known_error": "In our tests of r²SCAN on three strongly magnetic metals, the net moment's fall with pressure was within 12% of the measured one in two of them, but three times too small in YFe₂, and in 29 crystals whose d ln m/d ln V was 1 or more, another meta-GGA found no magnetic order in half, and typically differed by a factor of two in the rest."}, "caution": "The crystal's structure or ground state is in some doubt; see the notes after the results.", "values": {"log_moment_slope_with_log_volume": 3.14, "hydrostatic_bulk_modulus_GPa": 132}, "structure": {"cell": {"a": 6.655, "c": 11.617}, "sites": [["Ti", "4c", 0, 0, 0], ["Ti", "16l", 0.1629, 0.6629, 0.1531], ["Ge", "4a", 0, 0, 0.25], ["Ge", "8h", 0.3638, 0.8638, 0]], "relaxed_in": "r²SCAN", "starting_structure": "a calculated one from the Alexandria database"}, "ground_state": {"method": "r²SCAN", "program": "dft", "energy_above_hull_meV_per_atom": 66, "magnetic_order": "antiferromagnetic"}, "notes_on_the_results": {"notes": ["With 2% less and more volume (steps of 0.02 in ln V), and the shape and atoms relaxed, in the same magnetic order, the pressure changes by +2.75 and −2.52 GPa, which is a bulk modulus of 132 GPa. Each 1% of volume changes a by 0.27% and c by 0.46%.", "The integral of the spin density's size, which is 0.37 μB per atom, changes by −6.09% when squeezed and by +6.47% when stretched, so d ln m/d ln V is 3.14.", "The remaining notes are on the crystal's structure and ground state.", "The crystal lies 66 meV per atom above another structure of this formula, a measured one (COD 1539020) in space group P6_3/mcm.", "DFT often gives a metal weak moments that the real one lacks, so this one's may not be real."]}, "run_times": {"this_property": ["r²SCAN relaxation in a fixed cell, 5 runs (32 atoms, 192 k-points, spin-polarised): from 83 s (1 step) to 2.2 min (3 steps) on 16 vCPUs (AMD EPYC), summing to 9.0 min."]}}